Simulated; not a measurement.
{"material": "amorphous SiO₂/largely crystalline HfO₂ with an oxide layer of 50% Rb and 50% Sr, at 10.9×10¹⁴ cations/cm²", "family": "thinner and thicker dipole layers between amorphous silica and largely crystalline hafnia", "design": {"dopant": "Rb", "codopant": "Sr", "share": 50, "cations": 12}, "added_cations_1e14_per_cm2": {"Rb": 5.44, "Sr": 5.44}, "method": "Learned potentials made this structure. NEP89 quenched the two films, and PET-MAD relaxed them, and then, with every mass set to 25 u, melted the middle of the stack at 5000 K, held it at 3200 K for 4.5 ps, cooled it to 1400 K in 9 ps and then to 100 K, and relaxed it. r²SCAN at 500 eV (PAW, Γ point, dipole correction) then relaxed it for up to 12 steps, towards 0.12 eV/Å. Atoms tagged 0 stayed where the potentials put them, and those tagged 2 moved as one body. The undoped stacks' and crystalline oxides' values were calculated beforehand in the DFT code, with the same PAW files. A threshold shift is the vacuum step of a blank, which is the same stack with a layer of HfO₂, less this stack's. The blank's layer has as many cations as this one. What HSE06 adds to the blank is taken from a blank with eight. No cell was tested for whether bonds still join the silica to the hafnia.", "check_against_measurements": "At this dose the method failed its check. With La, Al and Y, mean shifts from the blank were 0.37 V off, where predicting no shift gives 0.29, though the three came out in the measured order. From the stack with no layer, which wasn't the check's zero, they were 0.20 V off. The measured values were interpolated or scaled from other doses, and the other elements and quantities are unchecked at this one. No measured shift was compared for Rb. Measured with Sr alone, in other stacks: the most negative of five caps of unknown dose (Kirsch et al., Applied Physics Letters, 2008), whose shifts were 0.25 to 0.6 V in size (Sivasubramani et al., VLSI Symposium 2007).", "limits": "There is no silicon channel, gate metal or fixed charge, and the layer was put at the interface by hand. The potentials have no explicit long-range electrostatics. PET-MAD's energies favour large dipoles more than r²SCAN's do, so it probably exaggerates differences between layers. The slab's free faces can set its gap. The melt's height is fixed by an assumed volume for each oxide, which the added thickness mostly repeats.", "note": "This is one small glass. Its step scatters from glass to glass by 0.6 to 1.2 V, depending on the layer, so only the mean of many is a prediction. A state's shares are as the DFT code divides it among the atoms, and another division would give other shares.", "zero_of_the_shifts": "The blank only adds HfO₂ to HfO₂, which should shift nothing, yet its vacuum step lies 0.41 ± 0.05 V from that of the stack with no layer, for an unknown cause. So the zero of these shifts is unsure by about that much, and those from the blank were mostly more negative than the measured ones.", "threshold_shift_of_all_cells_V": {"mean": -2.36, "standard_error": 0.113, "cells": 120, "mean_from_the_stack_with_no_layer": -1.944}, "r2SCAN": {"vacuum_step_hafnia_less_silica_eV": 0.431, "slab_gap_eV": 2.52, "highest_filled_state_shares": {"O": 0.88, "Si": 0.0, "Hf": 0.0, "Sr": 0.06, "Rb": 0.06}, "lowest_empty_state_shares": {"O": 0.67, "Si": 0.19, "Hf": 0.01, "Sr": 0.04, "Rb": 0.09}, "threshold_shift_V": -2.087, "largest_force_left_eV_per_angstrom": 0.116, "dopants": {"Rb": {"effective_coordination_number": 4.64, "oxygen_bond_angstrom": 2.87, "share_of_its_oxygens_on_Si": 0.58, "share_of_its_oxygens_on_Hf": 0.42}, "Sr": {"effective_coordination_number": 5.11, "oxygen_bond_angstrom": 2.496, "share_of_its_oxygens_on_Si": 0.48, "share_of_its_oxygens_on_Hf": 0.52}}, "Si_O_Si_bridges": 43, "oxygens_on_one_Si": 10, "O_O_bonds": 0}, "structure_from_the_learned_potentials": {"cell_angstrom": [10.5, 10.5, 31.0], "elements": "O O O O O O O O Si O Si O O O Si O Si O O Si O Si O O Si Si Si O O O Si O O O Si O Si O O O Si O O O O O O O O Si Si Si Si O Si O O O O Si O O Si O Si O Si O O O Si Si Hf O O Hf Hf O O O O Hf O O O O O Hf O Hf O O O O Hf O O Hf O Hf O Hf O O O O O O Hf O O O O Hf Hf Hf O Hf O O Hf O O O Hf O Hf O O O Hf Hf O O Hf O Hf O O O Hf O Hf O O Sr Sr O Sr Rb Sr Rb Rb O Rb O O O O O Rb O Rb Sr Sr", "tags": "001010101101101100101000000111100101010101101000101000101111001110101011212122221212212111121121211212122211222212112122112122122122112111121211111111111111111111111", "positions_angstrom": [[5.346, 7.885, 5.696], [6.791, 5.822, 6.097], [9.188, 1.209, 10.156], [0.037, 2.566, 6.912], [2.136, 8.676, 11.755], [3.437, 4.273, 8.331], [8.885, 5.397, 12.794], [1.665, 0.792, 5.944], [3.692, 8.302, 11.451], [6.745, 2.365, 9.884], [1.586, 2.216, 6.706], [7.204, 4.891, 10.095], [10.484, 9.506, 10.707], [2.336, 8.826, 7.442], [7.655, 1.039, 9.667], [1.681, 3.527, 10.031], [7.77, 0.373, 6.545], [4.191, 5.452, 6.073], [6.807, 5.075, 14.205], [1.474, 7.513, 7.919], [5.074, 1.662, 12.769], [8.383, 5.905, 6.366], [7.542, 0.557, 8.14], [5.347, 9.317, 7.893], [9.937, 8.491, 6.156], [5.214, 8.133, 9.007], [2.143, 9.734, 6.081], [0.588, 4.261, 12.25], [4.126, 7.093, 12.37], [3.832, 8.091, 9.832], [10.055, 0.482, 11.354], [5.153, 6.782, 8.092], [8.458, 3.424, 8.232], [2.814, 3.058, 12.415], [2.932, 2.97, 9.146], [3.896, 2.202, 10.209], [5.375, 6.476, 6.495], [0.152, 7.274, 18.329], [8.534, 5.994, 7.991], [4.686, 9.592, 11.683], [9.028, 3.075, 6.734], [8.606, 3.059, 14.564], [9.721, 5.012, 10.165], [8.937, 9.77, 6.246], [0.145, 6.95, 11.746], [9.098, 7.178, 5.62], [3.725, 9.862, 5.64], [1.899, 6.135, 7.139], [7.582, 3.295, 12.234], [8.52, 4.809, 9.102], [6.283, 9.302, 11.416], [2.922, 4.879, 6.9], [5.168, 9.394, 6.264], [10.449, 7.977, 7.611], [0.136, 5.979, 17.22], [0.84, 8.941, 5.377], [6.362, 8.165, 10.174], [0.799, 1.566, 11.604], [9.372, 0.285, 12.762], [1.427, 3.05, 11.541], [6.382, 10.398, 5.831], [2.355, 1.893, 8.093], [0.872, 8.163, 10.871], [5.196, 3.97, 11.455], [8.003, 4.181, 13.628], [8.192, 1.866, 6.037], [4.279, 2.592, 11.789], [2.261, 3.598, 6.108], [1.366, 7.389, 9.538], [8.988, 4.465, 5.882], [10.078, 5.416, 11.693], [6.677, 3.571, 10.916], [3.978, 2.445, 25.198], [9.209, 7.918, 21.361], [2.688, 4.198, 25.568], [5.433, 7.67, 20.319], [1.312, 4.196, 24.098], [0.19, 9.447, 23.801], [7.97, 5.94, 23.607], [7.964, 9.442, 23.607], [5.486, 7.805, 17.028], [3.974, 9.445, 25.198], [4.008, 9.021, 19.703], [5.443, 5.946, 23.8], [5.128, 7.695, 25.619], [7.168, 4.244, 21.958], [2.716, 9.445, 23.615], [5.495, 4.235, 19.718], [1.583, 4.146, 21.881], [0.532, 4.132, 19.997], [5.556, 0.402, 17.199], [7.934, 7.694, 25.559], [6.763, 0.661, 21.839], [6.792, 9.139, 19.56], [1.311, 7.698, 24.1], [4.203, 4.231, 21.69], [2.683, 0.695, 25.569], [2.872, 9.423, 21.432], [9.743, 5.545, 20.696], [3.98, 5.945, 25.196], [9.276, 0.672, 21.928], [6.563, 4.196, 24.093], [3.896, 0.661, 21.516], [10.375, 7.698, 25.623], [5.13, 4.195, 25.62], [2.686, 7.698, 25.571], [5.69, 4.26, 17.814], [6.825, 2.664, 19.885], [9.223, 9.445, 25.19], [2.72, 5.949, 23.614], [0.192, 2.447, 23.802], [5.439, 9.447, 23.803], [8.143, 9.644, 16.266], [9.224, 2.446, 25.191], [6.62, 9.354, 17.449], [0.174, 0.803, 20.517], [5.126, 0.696, 25.622], [3.026, 2.486, 21.411], [7.933, 0.698, 25.555], [10.373, 0.696, 25.619], [0.36, 7.446, 20.348], [1.609, 10.227, 16.247], [7.936, 4.198, 25.568], [6.769, 7.797, 21.922], [6.556, 0.697, 24.09], [7.966, 2.454, 23.607], [8.072, 9.612, 21.273], [0.195, 5.948, 23.807], [10.377, 4.194, 25.621], [1.493, 0.648, 22.013], [1.309, 0.696, 24.098], [9.224, 5.944, 25.193], [4.073, 2.779, 19.678], [6.832, 6.063, 19.904], [6.558, 7.697, 24.089], [4.093, 7.671, 21.845], [3.063, 5.871, 21.526], [1.564, 7.622, 21.971], [1.219, 9.392, 20.055], [2.718, 2.443, 23.616], [8.015, 6.092, 21.497], [5.44, 2.447, 23.802], [7.938, 2.358, 21.494], [9.578, 2.697, 20.345], [4.286, 6.09, 19.752], [5.333, 0.749, 19.671], [10.305, 9.483, 17.41], [1.734, 5.916, 19.957], [3.042, 7.464, 17.891], [8.239, 2.663, 17.544], [6.33, 6.386, 12.239], [2.453, 5.703, 13.968], [9.339, 8.142, 14.189], [9.195, 10.258, 19.568], [0.545, 1.638, 14.613], [0.153, 4.535, 18.067], [1.544, 6.16, 16.442], [7.003, 0.084, 10.796], [9.266, 6.138, 16.393], [6.958, 8.744, 12.729], [3.286, 2.336, 17.183], [1.534, 2.288, 19.89], [3.862, 9.886, 14.769], [6.87, 5.846, 16.581], [7.311, 0.997, 13.649]]}, "structure_after_r2SCAN": {"cell_angstrom": [10.5, 10.5, 31.0], "elements": "O O O O O O O O Si O Si O O O Si O Si O O Si O Si O O Si Si Si O O O Si O O O Si O Si O O O Si O O O O O O O O Si Si Si Si O Si O O O O Si O O Si O Si O Si O O O Si Si Hf O O Hf Hf O O O O Hf O O O O O Hf O Hf O O O O Hf O O Hf O Hf O Hf O O O O O O Hf O O O O Hf Hf Hf O Hf O O Hf O O O Hf O Hf O O O Hf Hf O O Hf O Hf O O O Hf O Hf O O Sr Sr O Sr Rb Sr Rb Rb O Rb O O O O O Rb O Rb Sr Sr", "tags": "001010101101101100101000000111100101010101101000101000101111001110101011212122221212212111121121211212122211222212112122112122122122112111121211111111111111111111111", "positions_angstrom": [[5.346, 7.885, 5.696], [6.791, 5.822, 6.097], [9.199, 1.14, 10.123], [0.037, 2.566, 6.912], [2.167, 8.621, 11.761], [3.437, 4.273, 8.331], [8.896, 5.384, 12.775], [1.665, 0.792, 5.944], [3.714, 8.238, 11.434], [6.754, 2.342, 9.864], [1.586, 2.216, 6.706], [7.186, 4.877, 10.06], [10.475, 9.44, 10.774], [2.336, 8.826, 7.442], [7.653, 1.011, 9.676], [1.691, 3.534, 10.027], [7.77, 0.373, 6.545], [4.191, 5.452, 6.073], [6.762, 5.062, 14.124], [1.474, 7.513, 7.919], [5.121, 1.602, 12.709], [8.383, 5.905, 6.366], [7.542, 0.557, 8.14], [5.347, 9.317, 7.893], [9.937, 8.491, 6.156], [5.214, 8.133, 9.007], [2.143, 9.734, 6.081], [0.588, 4.174, 12.249], [4.152, 6.956, 12.236], [3.822, 8.143, 9.799], [10.05, 0.45, 11.353], [5.153, 6.782, 8.092], [8.458, 3.424, 8.232], [2.829, 2.967, 12.388], [2.932, 2.97, 9.146], [3.895, 2.169, 10.174], [5.375, 6.476, 6.495], [0.161, 7.69, 17.934], [8.534, 5.994, 7.991], [4.71, 9.505, 11.74], [9.028, 3.075, 6.734], [8.606, 3.091, 14.532], [9.722, 4.986, 10.162], [8.937, 9.77, 6.246], [0.206, 6.87, 11.73], [9.098, 7.178, 5.62], [3.725, 9.862, 5.64], [1.899, 6.135, 7.139], [7.598, 3.306, 12.19], [8.52, 4.809, 9.102], [6.306, 9.271, 11.429], [2.922, 4.879, 6.9], [5.168, 9.394, 6.264], [10.449, 7.977, 7.611], [0.184, 6.39, 16.842], [0.84, 8.941, 5.377], [6.361, 8.14, 10.16], [0.841, 1.495, 11.514], [9.359, 0.352, 12.758], [1.442, 2.989, 11.514], [6.382, 10.398, 5.831], [2.355, 1.893, 8.093], [0.895, 8.114, 10.892], [5.185, 3.927, 11.42], [7.982, 4.181, 13.585], [8.192, 1.866, 6.037], [4.304, 2.531, 11.755], [2.261, 3.598, 6.108], [1.374, 7.382, 9.527], [8.988, 4.465, 5.882], [10.101, 5.356, 11.7], [6.676, 3.546, 10.896], [4.059, 2.943, 24.787], [9.256, 8.418, 20.91], [2.77, 4.696, 25.157], [5.491, 8.159, 19.931], [1.394, 4.695, 23.687], [0.272, 9.946, 23.391], [8.051, 6.438, 23.197], [8.046, 9.94, 23.196], [5.515, 8.243, 16.659], [4.056, 9.943, 24.788], [4.048, 9.49, 19.285], [5.525, 6.444, 23.39], [5.21, 8.193, 25.208], [7.216, 4.742, 21.529], [2.798, 9.944, 23.205], [5.528, 4.7, 19.372], [1.662, 4.647, 21.478], [0.617, 4.622, 19.635], [5.731, 0.811, 16.67], [8.016, 8.192, 25.149], [6.827, 1.158, 21.415], [6.846, 9.619, 19.159], [1.393, 8.196, 23.689], [4.268, 4.712, 21.288], [2.765, 1.194, 25.159], [2.925, 9.912, 21.017], [9.819, 6.041, 20.302], [4.061, 6.443, 24.785], [9.353, 1.152, 21.539], [6.645, 4.695, 23.682], [3.982, 1.123, 21.087], [10.456, 8.196, 25.212], [5.212, 4.694, 25.21], [2.768, 8.196, 25.161], [5.591, 4.733, 17.461], [6.892, 3.152, 19.479], [9.304, 9.943, 24.78], [2.801, 6.447, 23.204], [0.274, 2.946, 23.391], [5.52, 9.946, 23.392], [8.206, 9.964, 15.846], [9.306, 2.944, 24.781], [6.701, 9.74, 17.072], [0.226, 1.312, 20.12], [5.208, 1.195, 25.212], [3.088, 2.94, 21.025], [8.014, 1.196, 25.145], [10.454, 1.194, 25.209], [0.42, 7.917, 19.96], [1.701, 10.786, 16.108], [8.017, 4.697, 25.158], [6.838, 8.283, 21.514], [6.637, 1.195, 23.68], [8.048, 2.952, 23.197], [8.134, 10.116, 20.886], [0.277, 6.446, 23.396], [10.459, 4.693, 25.211], [1.581, 1.158, 21.591], [1.391, 1.195, 23.687], [9.306, 6.442, 24.783], [4.14, 3.224, 19.31], [6.911, 6.56, 19.47], [6.64, 8.195, 23.679], [4.165, 8.178, 21.452], [3.136, 6.363, 21.138], [1.634, 8.106, 21.558], [1.228, 9.873, 19.652], [2.8, 2.941, 23.205], [8.078, 6.587, 21.08], [5.522, 2.946, 23.392], [7.997, 2.854, 21.092], [9.654, 3.213, 19.99], [4.36, 6.57, 19.387], [5.407, 1.232, 19.233], [10.373, 9.949, 17.122], [1.82, 6.41, 19.546], [3.096, 7.823, 17.555], [8.399, 3.14, 17.273], [6.401, 6.366, 12.171], [2.85, 5.437, 14.003], [9.57, 8.264, 14.016], [9.198, 10.839, 19.148], [0.555, 1.949, 14.451], [0.315, 4.96, 17.68], [1.548, 6.663, 16.003], [6.976, 0.043, 10.756], [9.289, 6.41, 16.053], [7.031, 8.682, 12.695], [3.17, 2.673, 16.914], [1.6, 2.778, 19.494], [3.808, 10.179, 14.6], [6.906, 6.246, 16.344], [7.354, 0.928, 13.952]]}, "run_times": ["melt and quench of 2 cells with the learned potential PET-MAD, 64 runs (165 atoms): 2,137 to 5,387 s each on 4 vCPUs (AMD EPYC, Intel Xeon).", "r²SCAN relaxation, 121 runs (165 atoms): 129 to 1,321 s each on 16 vCPUs (AMD EPYC, Intel Xeon).", "HSE06 single point, 4 runs (165 atoms): 450 to 978 s each on 16 vCPUs (AMD EPYC, Intel Xeon)."]}